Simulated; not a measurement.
{"series": "Guests making the same hops into vacancies of amorphous Ti₃₅Al₁₅N₅₀, in which only the guest changes", "guest": "Ge", "host": "amorphous Ti₃₅Al₁₅N₅₀", "what": "One Ge atom on a site of Ti, hopping into a vacancy of that site's element beside it. A real glass needn't diffuse by vacancies, which can close up, above all when it's warm.", "method": "Plane-wave PAW DFT in our DFT code, in neutral cells at the host's own lattice, with a Gaussian smearing of 0.1 eV and no vibrational terms. r²SCAN relaxed the atoms to about 0.025 eV/Å, and ran climbing-image elastic bands to 0.06, at the one k-point (¼, ¼, ¼) and without the program's default test that a top has only one unstable direction. Its energies are single points with a search for lower electronic states, on a shifted 2×2×2 mesh, with a smooth cutoff centred on 510 eV, and are extrapolated to no smearing. PBEsol and RPBE have the same structures, scaled to the host's volume in that functional, with no relaxation or search of their own, so a very low barrier can come out negative. They start from r²SCAN's state, or for a foreign guest from V to Ni afresh, with a moment on it.", "search": "The learned potential PET-MAD-S 1.6 tried 24 random vacancies, each with up to three of its nearest like atoms. 23 stayed open at both ends of a hop with a barrier, and each took its easiest such hop. r²SCAN ran 12 of them for the host's own atom, and these are among those that it confirmed. So they aren't a fair sample of all its sites, and probably favour that atom over a guest. A guest starts from that atom's band. The potential also relaxed three bowed paths for it, and r²SCAN ran the lowest that went another way, if that was about as low. Other neighbours' hops, and the vacancy's way back round the guest, weren't tried.", "definitions": "The substitution energy is that of exchanging a host atom for the guest, with both elements as reservoirs. It and the binding count from any lower state to which the host relaxed once its atom was put back (host_settled_by_eV). A vacancy's formation energy is against its own element too. The binding is positive where the guest makes the vacancy cheaper to form. The barrier is the path's top over its start. The activation over the host's own atom is the guest's barrier, less that atom's on the same hop and less the binding. An element's reference is its crystal, relaxed in each functional: diamond-type Ge; hexagonal close-packed Ti. A rate is (kT/h) exp(−barrier/kT), with that prefactor assumed, for a guest that is already at the start. It ignores the hop back, and so is no rate of diffusion. Neighbours lie within 0.45 Å of the sum of the two covalent radii. Charges and volumes are Bader's, and are null where the program warned of unstable basins at or beside the guest, and for Be, whose charges proved erratic. Moments are Hirshfeld's, and in a host that is otherwise no magnet a small one on the cell alone may be an artefact. atoms_near lists those within 3.6 Å of the guest, by their x, y and z from it in Å. band is at the one k-point, and gives each image's distance of the guest from its start in Å, and its energy in eV. Of the other bands, an unfinished one was usually stopped as too high, so its top is no saddle, and one to no well ends under 0.05 eV below its top. band's_warnings are the program's own codes. estimated_change_at_a_relaxed_volume_eV comes from the pressures and the bulk modulus, and isn't included in any value.", "lab_check": "This sort of host hasn't been checked. In metallic glasses, changes between guests in the main method's mean activation over the host's own atom missed those in measured activation energies of diffusion by 105% of their size.", "known_errors": "Sites differ, and one guest's barriers in one host scatter by a median 60% of their mean. A missed path leaves a barrier too high. Twice as many bowed paths from another seed moved 48 barriers by a mean of 0.000 eV (0.0% of their mean size). Going from the one k-point to the mesh moved 1309 barriers of voids and vacancies by a mean of 0.05 eV (5% of their mean size), and a 3×3×3 mesh then moved 16 voids' barriers by a mean of 0.02 eV (1% of their mean size). VASP's r²SCAN, on the same structures, differed from 23 barriers by a mean of 0.005 eV (0.5% of their mean size). The test of a top's order left 13 voids' barriers unchanged, 12 of them in metallic glasses. Three more, in trial cells of nitrides, gave no comparison, as the repeat found a lower start. No larger cell was tried.", "the_host": {"cells": "3 periodic cells with no surface, chosen from four or five for a low energy and no strong Bragg peak, though so small a cell can be partly ordered or demixed. Learned potentials quenched them from the melt (NEP89, under 1 GPa, at about 400 K/ps; PET-MAD-S 1.6 at about 200 K/ps), with springs to keep hot anions from pairing. The learned PET-MAD-S 1.6 annealed each briefly and kept whichever of 430 or more local disturbances, swaps of unlike atoms among them, lowered it, and r²SCAN relaxed it to about zero stress. Such a glass can still settle further, and a deposited film can be more porous, less pure or crystalline.", "atoms_in_a_cell": {"Al": 18, "N": 60, "Ti": 42}, "in_r²SCAN_without_spin": {"density_g_cm3": 4.16, "one_cell's_rough_bulk_modulus_GPa": 170, "states_at_the_Fermi_level_per_eV_and_atom": 0.29, "mean_Bader_charges_e": {"Al": 2.34, "N": -1.94, "Ti": 1.77}}}, "over_the_hops": {"on_Ti_sites": {"substitution_energy_eV": {"count": 4, "mean": {"r²SCAN": 3.92, "PBEsol": 3.65, "RPBE": 3.64}, "r²SCAN's_range": [3.57, 4.59], "r²SCAN's_standard_error": 0.23, "methods'_agreement_beyond_0.05_eV": {"on_each_member's_sign": {"agree": 4, "disagree": 0}, "on_each_pair's_order": {"agree": 5, "disagree": 0, "too_close_to_tell": 1}}}, "activation_over_the_host's_own_atom_eV": {"count": 2, "mean": {"r²SCAN": -0.65, "PBEsol": -0.64, "RPBE": -0.69}, "r²SCAN's_range": [-0.8, -0.51], "r²SCAN's_standard_error": 0.14, "methods'_agreement_beyond_0.05_eV": {"on_each_member's_sign": {"agree": 2, "disagree": 0}, "on_each_pair's_order": {"agree": 1, "disagree": 0}}}}}, "hops": [{"hop": 1, "cell": 1, "between_sites_of": "Ti", "activation_over_the_host's_own_atom_eV": {"r²SCAN": -0.8, "PBEsol": -0.76, "RPBE": -0.96}, "barrier_of_the_host's_own_atom_eV": {"r²SCAN": 0.31, "PBEsol": 0.4, "RPBE": 0.37}, "vacancy's_formation_energy_with_no_guest_eV": {"r²SCAN": 3.22, "RPBE": 2.9}, "in_r²SCAN": {"with_no_vacancy": {"distance_from_the_site_Å": 0.8, "neighbours": {"Al": {"count": 1, "shortest_Å": 2.82, "mean_Å": 2.82}, "N": {"count": 3, "shortest_Å": 2.0, "mean_Å": 2.06}, "Ti": {"count": 4, "shortest_Å": 2.61, "mean_Å": 2.75}}, "charge_e": 0.77, "volume_Å³": 14.7, "moment_μB": 0.0}, "at_the_start": {"neighbours": {"N": {"count": 2, "shortest_Å": 1.9, "mean_Å": 2.0}, "Ti": {"count": 4, "shortest_Å": 2.71, "mean_Å": 2.86}}, "charge_e": 0.57, "volume_Å³": 18.5, "moment_μB": 0.0, "atoms_near": "N -0.21 1.04 1.58; N 1.68 -0.94 0.84; Ti 0.53 1.72 -2.03; Ti 1.71 0.91 1.90; Ti 2.72 0.27 -0.43; N -1.16 -2.40 -1.01; N 0.39 -0.11 -2.97; N -0.88 -1.97 2.28; N -1.51 2.05 -1.84; Al -0.63 -1.61 -2.70; Ti -0.77 -0.15 3.13; Ti 1.08 -2.06 2.41; N -3.46 0.10 -0.29; N 2.80 1.98 0.59; Ti -1.47 -3.08 0.75; Al -2.79 0.57 -2.05; N 2.75 -1.67 -1.60"}, "at_the_top": {"neighbours": {"N": {"count": 1, "shortest_Å": 1.86, "mean_Å": 1.86}, "Ti": {"count": 2, "shortest_Å": 2.76, "mean_Å": 2.95}}, "charge_e": 0.79, "volume_Å³": 18.3, "moment_μB": 0.0, "atoms_near": "N 0.45 0.69 1.67; N -0.68 1.72 -1.65; N -2.57 -0.23 -0.22; Ti 1.39 1.42 -1.91; N -0.33 -2.68 -0.82; Al -1.99 0.25 -2.11; N 1.21 -0.43 -2.79; Ti 2.40 0.54 1.95; Al 0.17 -1.93 -2.52; N -0.04 -2.22 2.37; Ti -0.63 2.15 2.45; Ti 0.00 -0.47 3.30; N 2.85 -1.29 1.18; N -1.35 3.16 0.71; Ti 3.57 -0.13 -0.28"}, "moving_most_across_the_top": "the guest", "at_the_end": {"neighbours": {"N": {"count": 4, "shortest_Å": 1.79, "mean_Å": 1.86}, "Ti": {"count": 3, "shortest_Å": 2.76, "mean_Å": 2.95}}, "charge_e": 2.05, "volume_Å³": 9.5, "moment_μB": 0.0, "cell's_moment_μB": 0.7}, "jump_Å": 2.4, "neighbours_left_behind": 4, "other_atoms_that_moved_over_1_Å": ["N 1.1"], "band": [[0.0, 0.0], [0.3, 0.08], [0.9, 0.11], [1.3, -0.22], [1.4, -0.4], [1.3, -0.77], [1.2, -0.77], [1.3, -0.62], [1.4, -0.65], [1.9, -0.2], [2.4, -0.9]], "other_bands'_tops_eV": ["0.11"], "moved_with_spin": false, "rise_in_the_cell's_pressure_from_start_to_top_GPa": -0.17, "estimated_change_at_a_relaxed_volume_eV": {"barrier": 0.0}}}, {"hop": 2, "cell": 1, "between_sites_of": "Ti", "no_binding": "Beside the vacancy the guest led to an arrangement that is lower for the host's own atom too, and that gain would count as binding.", "doubts": ["Some of these results are doubtful; see the notes after them."], "substitution_energy_eV": {"r²SCAN": 3.57, "PBEsol": 3.22, "RPBE": 3.3}, "barrier_of_the_host's_own_atom_eV": {"r²SCAN": 0.92, "PBEsol": 0.98, "RPBE": 0.81}, "host_settled_by_eV": {"r²SCAN": 0.12}, "in_r²SCAN": {"with_no_vacancy": {"distance_from_the_site_Å": 0.4, "neighbours": {"Al": {"count": 1, "shortest_Å": 2.52, "mean_Å": 2.52}, "N": {"count": 3, "shortest_Å": 1.92, "mean_Å": 1.96}, "Ti": {"count": 2, "shortest_Å": 2.91, "mean_Å": 3.03}}, "charge_e": 0.93, "volume_Å³": 15.6, "moment_μB": 0.0, "cell's_moment_μB": 1.4}, "at_the_start": {"neighbours": {"Al": {"count": 1, "shortest_Å": 2.51, "mean_Å": 2.51}, "N": {"count": 2, "shortest_Å": 1.86, "mean_Å": 1.89}, "Ti": {"count": 3, "shortest_Å": 2.9, "mean_Å": 3.12}}, "charge_e": 0.57, "volume_Å³": 19.4, "moment_μB": 0.0, "cell's_moment_μB": 1.1, "atoms_near": "N 1.58 0.27 0.96; N -0.93 1.65 0.21; Al -0.75 -2.03 -1.26; Ti -1.39 1.06 2.32; N -0.04 1.19 -2.73; N -0.55 -0.58 2.88; Ti -0.38 2.78 -1.59; Al 3.16 -0.56 0.34; Ti -1.12 -2.28 2.00; Al -2.76 1.71 -0.26; Ti 1.54 -1.03 2.70; N 0.69 -2.80 1.60; Ti 2.10 1.92 2.11"}, "at_the_top": {"neighbours": {"Al": {"count": 1, "shortest_Å": 2.8, "mean_Å": 2.8}, "N": {"count": 2, "shortest_Å": 1.88, "mean_Å": 2.07}, "Ti": {"count": 3, "shortest_Å": 2.67, "mean_Å": 2.82}}, "charge_e": 0.51, "volume_Å³": 18.5, "moment_μB": 0.0, "cell's_moment_μB": 0.3, "atoms_near": "N -1.34 1.05 -0.81; N 0.31 -1.33 -1.81; N 1.28 2.05 -1.03; Ti 0.25 -2.66 -0.07; Ti -1.72 -0.76 -1.93; Al 1.72 -0.57 2.14; N 1.62 -2.18 1.21; N 0.24 0.29 3.01; Al 1.75 2.33 0.92; Ti -0.32 2.24 -2.10; Al -2.38 -1.82 1.16; Ti -1.76 2.73 0.26; N 2.89 0.85 1.53; N -2.37 1.82 2.01"}, "moving_most_across_the_top": "the guest", "at_the_end": {"neighbours": {"N": {"count": 3, "shortest_Å": 1.91, "mean_Å": 2.01}, "Ti": {"count": 3, "shortest_Å": 2.8, "mean_Å": 2.84}}, "charge_e": 0.95, "volume_Å³": 16.3, "moment_μB": 0.0, "cell's_moment_μB": 0.2}, "jump_Å": 2.73, "neighbours_left_behind": 6, "other_atoms_that_moved_over_1_Å": ["Ti 1.5"], "band": [[0.0, 0.0], [0.1, 0.03], [0.3, 0.13], [0.5, 0.26], [0.8, 0.48], [1.2, 0.53], [1.5, 0.4], [1.7, 0.41], [2.2, 0.56], [2.7, 0.47]], "moved_with_spin": false, "rise_in_the_cell's_pressure_from_start_to_top_GPa": 0.2, "estimated_change_at_a_relaxed_volume_eV": {"barrier": 0.0}}, "notes_on_the_results": {"doubts": ["At the start, a host atom lies over 1 Å from its place in the hop of the host's own atom.", "At the end, a host atom lies over 1 Å from its place in the hop of the host's own atom."]}}, {"hop": 3, "cell": 2, "between_sites_of": "Ti", "substitution_energy_eV": {"r²SCAN": 3.82, "PBEsol": 3.63, "RPBE": 3.49}, "activation_over_the_host's_own_atom_eV": {"r²SCAN": -0.51, "PBEsol": -0.51, "RPBE": -0.43}, "barrier_of_the_host's_own_atom_eV": {"r²SCAN": 0.62, "PBEsol": 0.72, "RPBE": 0.52}, "vacancy's_formation_energy_with_no_guest_eV": {"r²SCAN": 2.84, "PBEsol": 3.07, "RPBE": 2.36}, "in_r²SCAN": {"with_no_vacancy": {"distance_from_the_site_Å": 0.4, "neighbours": {"N": {"count": 3, "shortest_Å": 1.9, "mean_Å": 1.96}, "Ti": {"count": 6, "shortest_Å": 2.46, "mean_Å": 2.77}}, "charge_e": 1.21, "volume_Å³": 11.6, "moment_μB": 0.0, "cell's_moment_μB": 0.5}, "at_the_start": {"neighbours": {"N": {"count": 3, "shortest_Å": 1.83, "mean_Å": 1.93}, "Ti": {"count": 5, "shortest_Å": 2.51, "mean_Å": 2.74}}, "charge_e": 1.24, "volume_Å³": 11.9, "moment_μB": 0.0, "cell's_moment_μB": 1.2, "atoms_near": "N 0.60 1.44 -0.95; N 0.37 -1.82 -0.36; N -1.73 -0.37 -1.06; Ti -0.85 0.56 2.29; N -1.55 1.81 0.80; Ti -1.79 -1.83 0.53; N 1.04 1.45 2.09; Ti -0.89 1.03 -2.41; Ti -0.49 -1.93 -2.04; N -2.32 -0.53 1.74; Ti 0.08 2.90 0.62; Al 2.60 1.01 1.07; N 0.15 -0.49 -3.28; N -0.06 -1.31 3.14; Ti -3.30 0.76 0.48"}, "at_the_top": {"neighbours": {"N": {"count": 2, "shortest_Å": 1.82, "mean_Å": 1.85}, "Ti": {"count": 5, "shortest_Å": 2.55, "mean_Å": 2.85}}, "charge_e": 1.16, "volume_Å³": 13.1, "moment_μB": 0.0, "cell's_moment_μB": 0.4, "atoms_near": "N 0.16 1.50 -1.03; N -0.07 -1.83 -0.40; N -2.22 -0.34 -1.12; Ti -1.08 0.55 2.25; N -1.83 1.78 0.83; N 0.85 1.44 2.16; Ti -2.12 -1.82 0.43; N 2.80 0.22 -0.49; Al 2.43 0.86 1.24; Ti -1.30 1.03 -2.36; Ti -0.93 -1.90 -2.09; Ti -0.24 2.94 0.58; N -2.56 -0.56 1.72; N -0.22 -0.45 -3.27; N -0.33 -1.30 3.18"}, "moving_most_across_the_top": "N, 2.9 Å from the guest", "at_the_end": {"neighbours": {"N": {"count": 4, "shortest_Å": 1.82, "mean_Å": 1.85}, "Ti": {"count": 3, "shortest_Å": 2.89, "mean_Å": 3.01}}, "charge_e": 2.09, "volume_Å³": 9.1, "moment_μB": 0.0, "cell's_moment_μB": 0.3}, "jump_Å": 2.66, "neighbours_left_behind": 6, "other_atoms_that_moved_over_1_Å": ["N 1.1"], "band": [[0.0, 0.0], [0.0, 0.06], [0.3, 0.41], [0.8, -0.33], [0.8, -0.63], [0.8, -0.42], [1.2, -0.22], [1.6, -0.75], [1.9, -0.41], [2.4, -0.91], [2.7, -1.28]], "moved_with_spin": false, "rise_in_the_cell's_pressure_from_start_to_top_GPa": -0.02, "estimated_change_at_a_relaxed_volume_eV": {"barrier": 0.0}}}, {"hop": 4, "cell": 3, "between_sites_of": "Ti", "no_binding": "The guest's places with and without the vacancy are 1.3 Å apart, so the difference between two sites might count as binding.", "substitution_energy_eV": {"r²SCAN": 4.59, "PBEsol": 4.24, "RPBE": 4.31}, "barrier_of_the_host's_own_atom_eV": {"r²SCAN": 0.59, "PBEsol": 0.45, "RPBE": 0.56}, "vacancy's_formation_energy_with_no_guest_eV": {"r²SCAN": 2.75, "PBEsol": 3.31, "RPBE": 2.3}, "in_r²SCAN": {"with_no_vacancy": {"distance_from_the_site_Å": 0.0, "neighbours": {"Al": {"count": 2, "shortest_Å": 2.67, "mean_Å": 2.71}, "N": {"count": 5, "shortest_Å": 1.86, "mean_Å": 1.99}, "Ti": {"count": 2, "shortest_Å": 2.88, "mean_Å": 2.93}}, "charge_e": 2.04, "volume_Å³": 8.1, "moment_μB": 0.0, "cell's_moment_μB": 0.4}, "at_the_start": {"neighbours": {"Al": {"count": 1, "shortest_Å": 2.69, "mean_Å": 2.69}, "N": {"count": 4, "shortest_Å": 1.82, "mean_Å": 1.87}, "Ti": {"count": 2, "shortest_Å": 2.94, "mean_Å": 3.07}}, "charge_e": 2.07, "volume_Å³": 9.4, "moment_μB": 0.0, "cell's_moment_μB": 0.1, "atoms_near": "N -0.79 -1.36 -0.91; N -0.69 1.61 -0.70; N 1.76 0.67 -0.14; N 0.33 -0.12 1.87; Al 1.60 1.35 1.68; Ti 1.31 2.50 -0.80; Al -2.63 -1.14 -1.15; Ti -0.27 -1.10 -2.98; Al -1.84 2.66 0.34; N -1.89 1.77 2.03; Al -1.03 -0.71 3.07; N -3.38 -0.03 0.17; N 1.57 -2.30 -2.00; Ti 1.59 -1.57 2.64; N 1.25 3.08 1.11; N 0.03 -3.48 0.49; Ti 0.10 -3.22 -1.49; Ti 3.40 0.39 -1.06"}, "at_the_top": {"neighbours": {"Al": {"count": 1, "shortest_Å": 2.73, "mean_Å": 2.73}, "N": {"count": 3, "shortest_Å": 1.79, "mean_Å": 1.83}, "Ti": {"count": 3, "shortest_Å": 2.89, "mean_Å": 3.1}}, "charge_e": 1.8, "volume_Å³": 11.1, "moment_μB": 0.0, "cell's_moment_μB": 0.1, "atoms_near": "N -1.27 -0.76 -1.01; N 1.27 1.28 -0.29; N -0.13 0.54 1.78; Al 1.04 2.04 1.48; N 1.05 -1.54 -2.17; Ti 1.11 -0.90 2.51; N -1.18 2.46 -1.05; N 2.39 -1.45 1.07; N -0.50 -2.95 0.18; Ti -0.41 -2.62 -1.77; Ti -0.74 -0.43 -3.12; Al -1.54 -0.04 2.90; Ti 0.69 3.09 -1.02; Al -3.07 -0.44 -1.23; Ti 2.91 1.06 -1.30; Ti 1.18 -3.07 0.91; Ti -2.26 -2.51 0.78"}, "moving_most_across_the_top": "the guest", "at_the_end": {"neighbours": {"Al": {"count": 1, "shortest_Å": 2.84, "mean_Å": 2.84}, "N": {"count": 3, "shortest_Å": 1.85, "mean_Å": 1.92}, "Ti": {"count": 3, "shortest_Å": 2.58, "mean_Å": 2.88}}, "charge_e": 1.27, "volume_Å³": 12.7, "moment_μB": 0.0, "cell's_moment_μB": 0.8}, "jump_Å": 1.27, "neighbours_left_behind": 3, "other_atoms_that_moved_over_1_Å": [], "band": [[0.0, 0.0], [0.1, 0.09], [0.5, 0.63], [0.4, 0.52], [0.0, 0.04], [0.1, 0.18], [0.9, 1.18], [1.3, 0.87]], "other_bands'_tops_eV": ["1.18"], "moved_with_spin": false, "rise_in_the_cell's_pressure_from_start_to_top_GPa": 0.31, "estimated_change_at_a_relaxed_volume_eV": {"barrier": -0.01}}}], "run_times": ["r²SCAN relaxations and elastic bands in our DFT code, for a hop into a vacancy, 4 runs (119 atoms): 36 to 44 s each on one H200.", "searches for lower electronic states, and single points in r²SCAN, PBEsol and RPBE, in our DFT code, 6 runs (119 to 120 atoms): 34 to 154 s each on one H200.", "a search for paths on the learned potential PET-MAD-S 1.6, 4 runs (119 atoms): 480 to 939 s each on 4 vCPUs (Intel Xeon).", "r²SCAN relaxations and elastic bands in our DFT code, for a hop into a vacancy, 4 runs (119 atoms): 35 to 66 s each on one H100.", "searches for lower electronic states, and single points in r²SCAN, PBEsol and RPBE, in our DFT code, 10 runs (119 to 120 atoms): 33 to 181 s each on one H100.", "r²SCAN relaxations in our DFT code, of a guest on the host's site, 4 runs (120 atoms): 92 to 128 s each on 8 vCPUs (AMD EPYC 9755).", "r²SCAN relaxation of an element's crystal in our DFT code, 2 runs (2 atoms): 7 to 12 s each on 8 vCPUs (AMD EPYC).", "PBEsol relaxation of an element's crystal in our DFT code, 2 runs (2 atoms): 6 to 8 s each on 8 vCPUs (AMD EPYC).", "RPBE relaxation of an element's crystal in our DFT code, 2 runs (2 atoms): 7 to 8 s each on 8 vCPUs (AMD EPYC)."]}